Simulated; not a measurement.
{"material": "amorphous SiO₂/largely crystalline HfO₂ with an oxide layer of 75% Lu and 25% La", "family": "dipole layers between amorphous silica and largely crystalline hafnia", "design": {"dopant": "La", "codopant": "Lu", "share": 75}, "added_cations_1e14_per_cm2": {"La": 1.81, "Lu": 5.44}, "method": "Learned potentials made this structure. NEP89 quenched the two films, and PET-MAD relaxed them, and then, with every mass set to 25 u, melted the middle of the stack at 5000 K, held it at 3200 K for 4.5 ps, cooled it to 1400 K in 9 ps and then to 100 K, and relaxed it. r²SCAN at 500 eV (PAW, Γ point, dipole correction) then relaxed it for up to 12 steps, towards 0.12 eV/Å. Atoms tagged 0 stayed where the potentials put them, and those tagged 2 moved as one body. The undoped stacks' and crystalline oxides' values were calculated beforehand in the DFT code, with the same PAW files. A threshold shift is the vacuum step of a blank, which is the same stack with a layer of HfO₂, less this stack's.", "check_against_measurements": "This method missed its check: for six elements, differences between mean shifts were 0.32 V off, where 0.25 was allowed and predicting no change gives 0.44. That supports a large change's direction, and not its size. The other quantities are unchecked. No measured shift was compared for Lu.", "limits": "There is no silicon channel, gate metal or fixed charge, and the layer was put at the interface by hand. The potentials have no explicit long-range electrostatics. PET-MAD's energies favour large dipoles more than r²SCAN's do, so it probably exaggerates differences between layers. The slab's free faces can set its gap. The melt's height is fixed by an assumed volume for each oxide, which the added thickness mostly repeats.", "note": "This is one small glass. Its step scatters from glass to glass by 0.6 to 1.2 V, depending on the layer, so only the mean of many is a prediction. A state's shares are as the DFT code divides it among the atoms, and another division would give other shares.", "zero_of_the_shifts": "The blank only adds HfO₂ to HfO₂, which should shift nothing, yet its vacuum step lies 0.26 ± 0.05 V from that of the stack with no layer, for an unknown cause. So the zero of these shifts is unsure by about that much, and those from the blank were mostly more negative than the measured ones.", "threshold_shift_of_all_cells_V": {"mean": -0.294, "standard_error": 0.073, "cells": 128, "mean_from_the_stack_with_no_layer": -0.029}, "r2SCAN": {"vacuum_step_hafnia_less_silica_eV": -0.521, "slab_gap_eV": 4.215, "highest_filled_state_shares": {"Si": 0.0, "O": 0.95, "Hf": 0.05, "La": 0.0, "Lu": 0.0}, "lowest_empty_state_shares": {"Si": 0.03, "O": 0.52, "Hf": 0.31, "La": 0.07, "Lu": 0.06}, "threshold_shift_V": -1.396, "largest_force_left_eV_per_angstrom": 0.107, "dopants": {"La": {"effective_coordination_number": 5.61, "oxygen_bond_angstrom": 2.447, "share_of_its_oxygens_on_Si": 0.0, "share_of_its_oxygens_on_Hf": 1.0}, "Lu": {"effective_coordination_number": 5.34, "oxygen_bond_angstrom": 2.226, "share_of_its_oxygens_on_Si": 0.52, "share_of_its_oxygens_on_Hf": 0.59}}, "Si_O_Si_bridges": 41, "oxygens_on_one_Si": 14, "O_O_bonds": 0}, "structure_from_the_learned_potentials": {"cell_angstrom": [10.5, 10.5, 29.0], "elements": "Si Si O O Si O Si O O O O O Si O O O Si O O O O Si O O Si O O O O O Si O O O O O O Si O O Si O O O Si O O O O O O Si O Si O O O Si O Si Si O Si Si Si Si Si O Si O Si O O O O Hf O Hf O O Hf O O Hf Hf Hf O Hf Hf O Hf O O O O O O O O Hf Hf O O O Hf Hf O Hf O O O O O Hf O O Hf Hf O O O Hf O O O O O Hf O O O Hf Hf O O O O Hf Hf Hf O O O O O O O O La Lu La O Lu O Lu O O O Lu Lu O Lu O O", "tags": "11101100101010010100111100111001100011101110011100100000011110100000011022212222111112112111122221212221221222112112221111211121112221221121212111111111111111111111", "positions_angstrom": [[9.581, 7.19, 11.474], [10.345, 3.259, 11.992], [0.672, 6.786, 11.564], [8.092, 8.083, 7.849], [0.131, 2.514, 9.136], [9.141, 7.891, 12.839], [3.524, 4.917, 7.875], [3.116, 3.634, 6.93], [2.32, 8.756, 10.683], [4.098, 6.416, 5.383], [6.126, 1.276, 12.019], [0.769, 2.7, 5.954], [2.116, 7.517, 11.764], [2.774, 8.664, 6.353], [2.64, 6.227, 7.516], [7.758, 1.374, 9.7], [5.498, 5.743, 6.015], [7.191, 3.858, 10.857], [1.29, 6.825, 5.427], [4.812, 10.078, 5.947], [4.507, 10.15, 10.794], [4.339, 6.312, 10.208], [9.467, 4.151, 12.978], [1.215, 2.619, 12.599], [6.309, 0.128, 6.141], [5.06, 5.32, 7.522], [6.31, 5.764, 14.725], [4.307, 7.758, 9.411], [3.613, 5.004, 9.499], [6.863, 2.955, 7.584], [2.055, 2.389, 6.91], [5.25, 1.907, 9.51], [3.848, 6.756, 17.723], [10.346, 6.828, 7.768], [1.585, 2.335, 8.468], [8.13, 5.674, 8.862], [3.624, 2.052, 11.573], [8.918, 0.821, 10.65], [5.912, 10.417, 14.556], [6.619, 6.899, 5.959], [2.637, 1.79, 12.838], [10.258, 1.032, 9.739], [1.974, 3.694, 16.132], [3.594, 10.123, 8.382], [2.75, 7.057, 6.122], [8.425, 6.014, 11.452], [5.916, 6.065, 10.459], [8.758, 10.091, 11.642], [6.418, 1.572, 5.382], [9.166, 7.465, 5.527], [3.393, 6.538, 11.53], [3.431, 10.082, 6.776], [10.021, 4.987, 6.017], [7.791, 7.989, 6.242], [2.642, 0.963, 6.412], [6.151, 4.342, 5.408], [6.517, 0.387, 7.726], [5.092, 6.837, 14.393], [2.13, 8.018, 13.359], [3.645, 9.205, 9.768], [4.912, 1.25, 10.967], [9.66, 3.036, 7.937], [7.379, 5.345, 10.341], [9.029, 7.041, 8.688], [10.364, 6.546, 6.157], [6.956, 3.012, 5.951], [6.589, 1.735, 8.612], [8.534, 3.008, 5.555], [9.867, 3.431, 6.362], [9.287, 1.927, 11.924], [1.084, 7.802, 14.724], [7.341, 9.453, 5.689], [6.143, 7.417, 23.612], [8.535, 9.166, 21.605], [3.335, 0.416, 23.56], [2.934, 5.47, 16.309], [5.814, 2.167, 21.801], [9.952, 0.413, 22.09], [6.142, 0.417, 23.612], [3.286, 9.168, 21.603], [6.507, 4.262, 16.193], [0.222, 6.446, 14.686], [8.447, 4.649, 15.844], [2.46, 1.7, 16.118], [8.353, 8.187, 17.034], [7.286, 9.166, 23.19], [8.586, 0.523, 14.482], [8.739, 1.866, 19.396], [4.701, 7.417, 22.085], [9.448, 6.485, 17.561], [6.174, 9.284, 19.568], [6.746, 2.84, 14.708], [9.165, 1.948, 17.389], [5.814, 5.666, 21.8], [3.285, 2.168, 21.603], [0.893, 0.413, 23.616], [3.285, 5.67, 21.603], [4.602, 4.54, 17.009], [8.583, 3.918, 23.564], [5.005, 5.658, 18.909], [2.038, 5.664, 23.19], [6.142, 3.918, 23.614], [0.563, 9.165, 21.802], [7.907, 7.878, 15.131], [7.288, 5.666, 23.19], [2.038, 2.164, 23.19], [1.457, 5.625, 17.848], [7.287, 2.166, 23.191], [0.893, 3.915, 23.618], [3.333, 3.916, 23.558], [5.306, 9.496, 17.848], [2.222, 8.845, 18.584], [8.535, 2.168, 21.606], [10.059, 0.309, 16.476], [4.669, 8.046, 15.442], [3.335, 7.417, 23.561], [9.95, 7.414, 22.09], [4.702, 3.918, 22.086], [3.541, 1.722, 17.93], [9.326, 3.86, 19.532], [4.886, 3.815, 19.821], [0.739, 7.426, 18.316], [0.563, 5.664, 21.804], [7.563, 8.023, 18.875], [10.193, 8.95, 17.38], [4.585, 0.346, 20.006], [0.562, 2.165, 21.805], [5.206, 2.002, 18.929], [5.186, 7.438, 19.959], [10.185, 7.251, 19.963], [0.894, 7.414, 23.615], [2.039, 9.163, 23.189], [9.95, 3.914, 22.091], [5.538, 7.894, 13.192], [8.584, 7.417, 23.565], [8.584, 0.415, 23.563], [1.14, 0.926, 17.544], [3.656, 8.711, 17.094], [4.702, 0.418, 22.087], [7.001, 1.035, 15.707], [5.813, 9.167, 21.8], [10.097, 0.61, 19.948], [8.535, 5.668, 21.605], [0.617, 1.378, 15.099], [8.013, 10.181, 16.867], [0.091, 3.572, 10.401], [3.772, 5.871, 14.506], [2.018, 7.576, 16.059], [10.303, 4.126, 17.061], [3.996, 9.656, 13.97], [2.069, 0.407, 19.615], [2.18, 0.221, 12.867], [7.378, 2.819, 12.653], [6.316, 2.361, 17.235], [7.43, 9.18, 13.434], [7.0, 0.847, 19.443], [3.144, 10.224, 15.817], [0.279, 9.222, 14.793], [0.024, 0.269, 13.348], [8.719, 6.023, 14.182], [6.794, 5.354, 18.138], [8.478, 5.968, 19.444], [9.43, 7.85, 10.016], [3.364, 2.007, 14.257]]}, "structure_after_r2SCAN": {"cell_angstrom": [10.5, 10.5, 29.0], "elements": "Si Si O O Si O Si O O O O O Si O O O Si O O O O Si O O Si O O O O O Si O O O O O O Si O O Si O O O Si O O O O O O Si O Si O O O Si O Si Si O Si Si Si Si Si O Si O Si O O O O Hf O Hf O O Hf O O Hf Hf Hf O Hf Hf O Hf O O O O O O O O Hf Hf O O O Hf Hf O Hf O O O O O Hf O O Hf Hf O O O Hf O O O O O Hf O O O Hf Hf O O O O Hf Hf Hf O O O O O O O O La Lu La O Lu O Lu O O O Lu Lu O Lu O O", "tags": "11101100101010010100111100111001100011101110011100100000011110100000011022212222111112112111122221212221221222112112221111211121112221221121212111111111111111111111", "positions_angstrom": [[9.613, 7.226, 11.421], [10.362, 3.336, 11.932], [0.685, 6.757, 11.471], [8.092, 8.083, 7.849], [0.14, 2.54, 9.123], [9.228, 7.981, 12.759], [3.524, 4.917, 7.875], [3.116, 3.634, 6.93], [2.295, 8.748, 10.588], [4.098, 6.416, 5.383], [6.068, 1.303, 11.975], [0.769, 2.7, 5.954], [2.106, 7.525, 11.686], [2.774, 8.664, 6.353], [2.64, 6.227, 7.516], [7.761, 1.418, 9.687], [5.498, 5.743, 6.015], [7.243, 3.868, 10.854], [1.29, 6.825, 5.427], [4.812, 10.078, 5.947], [4.463, 10.18, 10.791], [4.352, 6.323, 10.191], [9.483, 4.207, 12.925], [1.248, 2.735, 12.512], [6.309, 0.128, 6.141], [5.06, 5.32, 7.522], [6.38, 5.887, 14.545], [4.35, 7.775, 9.4], [3.617, 5.012, 9.492], [6.863, 2.955, 7.584], [2.055, 2.389, 6.91], [5.229, 1.914, 9.449], [3.945, 6.923, 17.516], [10.346, 6.828, 7.768], [1.585, 2.335, 8.468], [8.13, 5.674, 8.862], [3.598, 2.152, 11.41], [8.939, 0.872, 10.608], [5.994, 10.532, 14.496], [6.619, 6.899, 5.959], [2.66, 1.901, 12.709], [10.272, 1.051, 9.698], [2.075, 3.832, 15.918], [3.594, 10.123, 8.382], [2.75, 7.057, 6.122], [8.423, 6.079, 11.435], [5.918, 6.047, 10.452], [8.759, 10.144, 11.581], [6.418, 1.572, 5.382], [9.166, 7.465, 5.527], [3.396, 6.564, 11.494], [3.431, 10.082, 6.776], [10.021, 4.987, 6.017], [7.791, 7.989, 6.242], [2.642, 0.963, 6.412], [6.151, 4.342, 5.408], [6.517, 0.387, 7.726], [5.169, 6.966, 14.211], [2.097, 8.103, 13.233], [3.65, 9.206, 9.751], [4.874, 1.286, 10.907], [9.66, 3.036, 7.937], [7.39, 5.356, 10.343], [9.029, 7.041, 8.688], [10.364, 6.546, 6.157], [6.956, 3.012, 5.951], [6.589, 1.735, 8.612], [8.534, 3.008, 5.555], [9.867, 3.431, 6.362], [9.342, 1.979, 11.848], [1.102, 7.898, 14.611], [7.341, 9.453, 5.689], [6.253, 7.616, 23.373], [8.645, 9.365, 21.366], [3.445, 0.615, 23.32], [3.022, 5.608, 16.125], [5.924, 2.366, 21.562], [10.062, 0.612, 21.851], [6.252, 0.616, 23.373], [3.395, 9.367, 21.364], [6.561, 4.411, 16.074], [0.248, 6.536, 14.601], [8.491, 4.779, 15.721], [2.576, 1.843, 15.953], [8.513, 8.336, 16.866], [7.396, 9.365, 22.95], [8.614, 0.716, 14.32], [8.813, 2.053, 19.179], [4.811, 7.616, 21.846], [9.594, 6.635, 17.364], [6.295, 9.47, 19.341], [6.736, 2.952, 14.631], [9.239, 2.113, 17.177], [5.924, 5.865, 21.561], [3.395, 2.367, 21.364], [1.003, 0.612, 23.376], [3.395, 5.869, 21.364], [4.664, 4.683, 16.849], [8.693, 4.116, 23.325], [5.067, 5.853, 18.74], [2.148, 5.863, 22.951], [6.252, 4.117, 23.375], [0.673, 9.364, 21.563], [7.956, 7.992, 15.008], [7.398, 5.865, 22.951], [2.148, 2.363, 22.951], [1.592, 5.742, 17.682], [7.397, 2.364, 22.952], [1.003, 4.114, 23.379], [3.443, 4.115, 23.319], [5.441, 9.707, 17.606], [2.359, 9.007, 18.398], [8.644, 2.367, 21.367], [10.187, 0.47, 16.362], [4.751, 8.175, 15.258], [3.444, 7.616, 23.322], [10.06, 7.613, 21.851], [4.812, 4.116, 21.847], [3.685, 1.89, 17.71], [9.414, 4.04, 19.292], [4.973, 4.001, 19.632], [0.892, 7.569, 18.121], [0.672, 5.863, 21.564], [7.668, 8.177, 18.665], [10.341, 9.116, 17.244], [4.678, 0.504, 19.78], [0.672, 2.364, 21.566], [5.296, 2.181, 18.78], [5.262, 7.654, 19.728], [10.305, 7.434, 19.745], [1.004, 7.613, 23.376], [2.149, 9.362, 22.95], [10.06, 4.113, 21.852], [5.61, 8.029, 13.012], [8.694, 7.616, 23.326], [8.694, 0.614, 23.324], [1.244, 1.158, 17.399], [3.784, 8.878, 16.91], [4.812, 0.617, 21.848], [7.084, 1.156, 15.639], [5.923, 9.366, 21.56], [10.182, 0.815, 19.712], [8.644, 5.868, 21.366], [0.726, 1.468, 14.936], [8.157, 10.316, 16.728], [0.091, 3.634, 10.339], [3.846, 6.018, 14.311], [2.076, 7.716, 15.916], [10.421, 4.271, 16.839], [4.106, 9.806, 13.788], [2.174, 0.547, 19.445], [2.228, 0.329, 12.737], [7.403, 2.786, 12.639], [6.466, 2.548, 17.153], [7.495, 9.304, 13.351], [7.098, 1.002, 19.269], [3.209, 10.356, 15.626], [0.283, 9.31, 14.682], [0.089, 0.336, 13.235], [8.721, 6.101, 14.057], [6.852, 5.543, 17.975], [8.587, 6.126, 19.219], [9.446, 7.894, 9.975], [3.452, 2.14, 14.081]]}, "run_times": ["melt and quench of 2 cells with the learned potential PET-MAD, 64 runs (164 atoms): 2,063 to 4,478 s each on 4 vCPUs (AMD EPYC, Intel Xeon).", "r²SCAN relaxation, 128 runs (164 atoms): 134 to 1,118 s each on 16 vCPUs (AMD EPYC, Intel Xeon).", "HSE06 single point, 4 runs (164 atoms): 460 to 933 s each on 16 vCPUs (AMD EPYC, Intel Xeon)."]}